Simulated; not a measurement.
{"step": "AlCl* → Al* + Cl*", "face": "RuAl(110)", "about": "Part of a network of reactions for the thermal atomic layer deposition of RuAl on itself. The slab was cut from the crystal at rev-vdW-DF2's lattice (a = 2.993 Å), and is 6.3 Å thick, with its lowest 50% of atoms held and Al and Ru outermost. In rev-vdW-DF2 its surface energy is 42% above that of the lowest face that was tried, (100), at chemical potentials midway between those of the film's equilibria with its two neighbouring solids. In rev-vdW-DF2's tests of this slab with Cl, CO and an adatom, a finer k-mesh than the energies' moved an energy of adsorption by up to 0.007 eV (0.4%), a wider cell (where the site was the same) by 0.01 eV (0.6%), and more held layers by 0.05 eV (2.7%), where the percentages are of those energies' mean size. The clean slab has no moment in rev-vdW-DF2, but r²SCAN+rVV10 has a magnetic state that is 1 meV an atom lower, which isn't used.", "method": "Plane-wave PAW DFT in our DFT code. rev-vdW-DF2 made the structures and vibrations, from starts that learned potentials proposed, and r²SCAN+rVV10, optB88-vdW and RPBE are single points on those structures. optB88-vdW is close kin to rev-vdW-DF2, so their agreement shows little, and RPBE has no dispersion, so it binds large fragments too weakly. A star marks what is adsorbed. Each fragment is alone in its cell on a clean face, where a film that grows is crowded and rough. Energies are electronic, with no zero-point energy unless they say so. The slab is Al32Ru32, with its lowest 32 atoms held, in a cell of 1.01 nm² by 22.5 Å, with a dipole correction. Its k-mesh is 2×2 shifted for structures and 3×3 for energies, which are extrapolated from a Gaussian smearing of 0.2 eV. Each energy had a search for lower electronic states. rev-vdW-DF2's also tested for a magnet, and the other methods have spin only where it found one. Wavenumbers are with the slab held still, so by the reduced mass the stretch of a bond to one of its atoms is too low, by up to about half where that atom is much the lighter. Reactants and products are each at their lowest found, and apart, from runs that aren't among those timed here. Free molecules and solids were relaxed in rev-vdW-DF2 too, in cells and meshes of their own, and each method has one cutoff for them and the slab. Atoms count as bonded within 1.22 times the sum of their covalent radii plus 0.1 Å, and hollows of different stacking aren't told apart.", "search": "The learned potential PET-MAD began 18 scans and 40 guesses with the bonds half made, and refined the lowest, which it also tried at 24 other places. Another learned potential climbed from 32 copies of the lowest tops. DFT tried 3 of the lowest paths, and a lower one may exist. Moves between sites and conformers are taken to be faster than the step. One calculator jumped between all these structures, which is the likely cause of any warning on its trajectory's energy.", "known_errors": ["Against 15 barriers of small molecules on Ru, Rh, Ir and NiAl, derived from measurements (three are those of functionals that match molecular beams, one of them RPBE), the mean absolute error was 0.41 eV (46% of the mean size) in rev-vdW-DF2, 0.50 (55%) in r²SCAN+rVV10, 0.35 (39%) in optB88-vdW and 0.16 (18%) in RPBE. On average rev-vdW-DF2 put the 7 from the gas 0.56 eV (77%) too low, the 5 splittings on the surface 0.29 eV (31%) too low and the 3 recombinations 0.28 eV (22%) too high. In rev-vdW-DF2, 29 differences between them of over 0.2 eV (0.87 on average) were 58% off, and 86% had the right sign. So rev-vdW-DF2 missed our pass mark (0.2 eV and 25%, with differences under 50% off and 85% right in sign). RPBE met it. Trends between faces are barely tested. No measured case had a halogen, a precursor or a large ligand, or was on Mo or a silicide.", "In all 26 whole reactions that were checked against tabulated enthalpies (of metal halides, carbonyls and RuO₄), all four methods put the way from the gaseous precursor to the film too far uphill, by a mean 1.6 to 1.9 eV a molecule (47% to 57% of the mean size). Their spread doesn't show this error, and how it's shared among the steps is unknown.", "A random 162 steps were searched again on PET-MAD alone, about three times as hard and from another seed. In rev-vdW-DF2 its top was over 0.1 eV lower (about 14% of a typical barrier) in 24, and that much higher in 11. Only 10 of the lower ones were converged saddles that lead to the products, and those were at most 0.5 eV lower.", "As a test of the program alone, VASP made r²SCAN+rVV10 single points on the same structures for 1099 steps of smaller fragments without spin. Its barriers differed from our DFT code's by a mean 0.004 eV (0.6% of their mean size), and by at most 0.03."], "outcome": "The top is a saddle that was converged on DFT's forces, with a negative curvature along its mode. DFT relaxations from its two sides gave the structures before and after it. Those could stop at 0.05 eV/Å, so either may be a shelf and no true minimum.", "top_above_the_reactants_eV": {"rev-vdW-DF2": 0.64, "r²SCAN+rVV10": 0.77, "optB88-vdW": 0.66, "RPBE": 0.93, "range": "0.29 eV, 39% of their mean size (0.13 eV without RPBE)"}, "top_above_the_free_molecule_eV": {"rev-vdW-DF2": -2.37, "r²SCAN+rVV10": -2.77, "optB88-vdW": -2.29, "RPBE": -1.7, "range": "1.07 eV, 47% of their mean size (0.48 eV without RPBE)", "signs": "agree"}, "reaction_energy_eV": {"rev-vdW-DF2": 0.32, "r²SCAN+rVV10": 0.36, "optB88-vdW": 0.38, "RPBE": 0.73, "range": "0.41 eV, 92% of their mean size (0.06 eV without RPBE)", "signs": "agree"}, "rates": {"about": "By transition-state theory, at kT/h over the highest in free energy of the top and the two sides, with no tunnelling, diffusion or count of equivalent paths. Where two fragments meet, a constant is per site, and is to be multiplied by both coverages. The adsorbate's atoms vibrate harmonically on a rigid slab, with imaginary modes and those under 50 cm⁻¹ raised to that, which understates the entropy of what is loosely bound.", "°C": [200, 300, 400], "forward": {"rev-vdW-DF2_zero_point_change_to_the_top_eV": -0.02, "rev-vdW-DF2_prefactor_over_the_top_at_300_°C_per_s": "2.0e+12", "log10_rate_constant_per_s": {"rev-vdW-DF2": [5.6, 6.8, 7.6], "r²SCAN+rVV10": [4.3, 5.7, 6.7], "optB88-vdW": [5.5, 6.7, 7.5], "RPBE": [2.5, 4.2, 5.5], "range": [3.1, 2.6, 2.1], "range_without_RPBE": [1.3, 1.1, 0.9]}}, "backward": {"rev-vdW-DF2_zero_point_change_to_the_top_eV": -0.01, "rev-vdW-DF2_prefactor_over_the_top_at_300_°C_per_s": "7.7e+12", "log10_rate_constant_per_s": {"rev-vdW-DF2": [9.6, 10.2, 10.6], "r²SCAN+rVV10": [8.7, 9.4, 10.0], "optB88-vdW": [10.1, 10.6, 11.0], "RPBE": [10.9, 11.2, 11.5], "range": [2.2, 1.8, 1.5], "range_without_RPBE": [1.4, 1.2, 1.0]}}, "from_the_gas": {"about": "Of an ideal gas that is trapped at every collision, and then either leaves or takes this step, on 15 sites a nm².", "collisions_per_site_and_s_at_10_Pa": [10000.0, 9300.0, 8600.0], "log10_chance_per_collision": {"rev-vdW-DF2": [0.0, 0.0, 0.0], "r²SCAN+rVV10": [0.0, 0.0, 0.0], "optB88-vdW": [0.0, 0.0, 0.0], "RPBE": [0.0, 0.0, 0.0], "range": [0.0, 0.0, 0.0], "range_without_RPBE": [0.0, 0.0, 0.0]}}}, "in_rev-vdW-DF2": {"apart": {"AlCl*": "Al to 2 Al and 2 Ru", "Al*": "Al to 2 Al and 2 Ru", "Cl*": "Cl to 1 Al and 2 Ru"}, "along_the_path": {"before": {"eV_against_the_top_on_the_structures_mesh": -0.67, "parting_Al1–Cl2_Å": 2.11, "bonded": "Al to 2 Al and 2 Ru"}, "top": {"eV_against_the_top_on_the_structures_mesh": 0.0, "parting_Al1–Cl2_Å": 2.44, "bonded": "Al to 2 Al and 2 Ru; Cl to 1 Al"}, "after": {"eV_against_the_top_on_the_structures_mesh": -0.44, "parting_Al1–Cl2_Å": 3.62, "bonded": "Al to 2 Al and 2 Ru; Cl to 1 Al and 2 Ru"}}, "at_the_top": {"bonds_to_the_slab_Å": {"Al1–Ru(s)": [2.45, 2.45], "Al1–Al(s)": [2.64, 3.06], "Cl2–Al(s)": [2.59]}, "own_bonds_Å": {"Al1–Cl2": 2.44}, "bader_charge_e": 0.48, "bader_charges_e": {"Al1": 1.26, "Cl2": -0.79}, "work_function_eV": {"clean": 4.91, "with_it": 4.85}, "d_band_centre_of_the_bonded_atoms_when_clean_eV": -0.83, "largest_move_of_a_slab_atom_Å": 0.12, "wavenumbers_cm-1": "88i 49 126 184 233 296", "structure_Å": "Al1 0.00 0.00 1.86; Cl2 1.94 -1.38 2.40; Al(s) -1.99 1.41 0.02; Al(s) 1.44 -1.01 -0.12; Ru(s) -1.20 -1.07 0.01; Ru(s) 0.62 1.49 0.01"}}, "notes": ["No barrier was sought between the gas and its adsorbed state."], "run_times": ["a search for a fragment's poses with the learned potential PET-MAD (66 atoms): 106 s on 16 vCPUs (AMD EPYC).", "a search for a step's saddles with the learned potential PET-MAD (66 atoms): 347 s on 16 vCPUs (Intel Xeon).", "rev-vdW-DF2 search for a saddle and its ends in our DFT code, with the learned potential PET-MAD choosing the steps (66 atoms): 1,191 s on 16 vCPUs (Intel Xeon).", "rev-vdW-DF2 relaxation of a slab in our DFT code (64 atoms): 22 s on 16 vCPUs (AMD EPYC).", "rev-vdW-DF2 single point on a slab in our DFT code, with a search for lower electronic states, 3 runs (64 to 66 atoms): 40 to 566 s each on 16 vCPUs (AMD EPYC, Intel Xeon).", "r²SCAN+rVV10 single point on a slab in our DFT code, with a search for lower electronic states, 2 runs (64 to 66 atoms): 60 to 156 s each on 16 vCPUs (AMD EPYC, Intel Xeon).", "optB88-vdW single point on a slab in our DFT code, with a search for lower electronic states, 2 runs (64 to 66 atoms): 49 to 61 s each on 16 vCPUs (AMD EPYC, Intel Xeon).", "RPBE single point on a slab in our DFT code, with a search for lower electronic states, 2 runs (64 to 66 atoms): 22 to 41 s each on 16 vCPUs (Intel Xeon).", "searches for saddles and their ends with a learned potential, and not DFT (66 atoms): 19 s on one shared H100.", "rev-vdW-DF2 force constants of an adsorbate by finite differences in our DFT code (66 atoms): 85 s on 16 vCPUs (AMD EPYC)."]}